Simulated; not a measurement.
{"formula": "AgNbWO6", "space_group": "P-31c", "property": "elastic stiffness", "method": {"name": "r²SCAN, from the stresses under strains of about 1% with the atoms relaxed, at 0 K", "program": "dft", "known_error": "In our tests of r²SCAN on semiconductors and insulators without moments, the bulk modulus was typically 6% from the measured one (167 crystals), and the shear modulus 4%, mostly too high (57)."}, "notes": ["The constants are the independent ones, in Voigt's notation, with x along a and y in the plane of a and b.", "The first three moduli are a polycrystal's, as Hill's means of Reuss's and Voigt's bounds, and they give the sound speeds and the Debye temperature. The hydrostatic bulk modulus is a single crystal's, in the limit of zero pressure. The minimum conductivity is Cahill's estimate of what vibrations alone would carry in the same solid fully disordered, at high temperature, and isn't the crystal's.", "An elastically stable crystal can still have unstable vibrations.", "The values leave out spin–orbit coupling.", "The remaining notes are on the crystal's structure and ground state.", "r²SCAN puts Cu's and Ag's filled d levels too high, so such a compound's gap is typically 0.8 to 1.5 eV too narrow, and can close.", "With spin–orbit coupling a gap in r²SCAN is usually too narrow, so it needn't be nearer the real one than the gap without."], "caution": "Some of these results are doubtful; see the notes after them.", "structure": {"cell": {"a": 5.236, "c": 9.983}, "sites": [["Ag", "2b", 0, 0, 0], ["Nb", "2c", "1/3", "2/3", 0.25], ["W", "2d", "2/3", "1/3", 0.25], ["O", "12i", 0.0094, 0.3857, 0.6424]], "relaxed_in": "r²SCAN", "starting_structure": "a calculated one from the Alexandria database"}, "values": {"bulk_modulus_GPa": 83.0, "shear_modulus_GPa": 26.9, "young_modulus_GPa": 72.8, "poisson_ratio": 0.35, "elastically_stable": true, "elastic_constants_GPa": {"C11": 221, "C12": 149, "C13": 35.9, "C33": 65.5, "C44": 13.9, "C15": 1.5}, "density_g_per_cm3": 6.74, "hydrostatic_bulk_modulus_GPa": 60.6, "bulk_modulus_bounds_GPa": [60.6, 105], "shear_modulus_bounds_GPa": [21.8, 31.9], "universal_anisotropy_index": 3.0, "bulk_over_shear_modulus": 3.09, "young_moduli_along_x_y_z_GPa": [118, 118, 58.5], "linear_compressibilities_along_x_y_z_per_TPa": [1.37, 1.37, 13.8], "longitudinal_sound_speed_km_per_s": 4.2, "transverse_sound_speed_km_per_s": 2.0, "mean_sound_speed_km_per_s": 2.25, "debye_temperature_K": 283, "minimum_lattice_thermal_conductivity_W_per_m_K": 0.82}, "ground_state": {"method": "r²SCAN", "program": "dft", "energy_above_hull_meV_per_atom": 64, "magnetic_order": "none"}, "notes_on_the_results": {"notes": ["The crystal is so anisotropic that its polycrystal's moduli are only a rough guide."]}, "run_times": {"this_property": ["r²SCAN relaxation in a fixed cell for the elastic constants, 5 runs (18 atoms, 75 k-points): from 6 s (1 step) to 15 s (7 steps) on 16 vCPUs (AMD EPYC), summing to 59 s."]}}